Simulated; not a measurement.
{"material": "amorphous Al₂Sn₂O₇ on monolayer WSe₂", "family": "amorphous insulators on monolayer channels", "design": {"channel": "WSe2", "host": "Sn", "guest": "Al", "share": 0.5, "nitrogen": 0}, "what": "one periodic stack of amorphous Al₂Sn₂O₇ and monolayer WSe₂, with two interfaces", "formula": "Al24Sn24W12H8O88Se24", "method": "A stack is periodic, with one perfect trigonal prismatic sheet of 12 formula units between the two faces of a film of the insulator. The film was melted and quenched alone by the learned potential PET-MAD, with every mass set to 25 u, and four hydrogens on each face, which extra anions balance (two H₂O in an oxide). Restraints kept it within 21 Å, the anions apart, and each hydrogen on an anion near its face. That potential, with D3's dispersion, laid the sheet on the film and set the stack's height. Then r²SCAN+rVV10 relaxed its atoms for up to about eight steps at Γ, and r²SCAN at one other k-point lined up the sheet and the film's middle by the potentials at their atoms. The insulator's edges are medians over 6 cells of the glass alone, which PET-MAD quenched and r²SCAN relaxed. They are from PBE0 with 1/ε∞ of exact exchange, in one snapshot of PET-MAD's zero-point and 300 K vibrations. The sheet is cut from the 2H crystal, as r²SCAN+rVV10 relaxes that. Its edges are the free sheet's in HSE06, each moved as spin–orbit coupling moves r²SCAN's. The code is our DFT code, but for the crystal, the spin–orbit shifts and the glass's ε∞, which are VASP's.", "check_against_measurements": {"summary": "This method failed its check, against 20 barriers for holes by photoemission on MoS₂ and WS₂ of one or more layers. A change of insulator was 1.31 eV off (root mean square), where 0.5 was allowed and predicting no change gives 1.28. The values were 1.0 eV off, and the worst, one each of TiO₂ and ZnO, 2.5 eV. Three changes of channel on silica were 0.95 eV off, against 0.57. Six conduction edges by internal photoemission were from 0.4 eV too low to 1.4 eV too high. These figures are from before hydrogen was tethered to the anions in the melt. The channel's gap, which the barrier for electrons subtracts, is unchecked, as are the density, the permittivity and the bonds.", "properties": {}}, "caveats": ["The barriers rest on the dipoles of the film's faces, which the potential and the assumed amount of hydrogen set, and the standard errors leave that out. The potential feels no long-range field, and nothing keeps a film unpolarised. So a stack's barriers are for the film's middle, between faces whose own can differ by 2 eV. An insulator that is grown on a sheet may meet it quite differently, and its screening of the sheet's gap isn't included.", "A stack has a gap if r²SCAN gives it over 0.3 eV at its one k-point. The others are averaged in, and the mean is unsound if they are the majority.", "By our own rule, a cell is partly crystallised if its cations' strongest Bragg peak is over half a perfect crystal's. Glassy ones have 0.15 to 0.4 of it, and some lie between.", "The hybrid's gaps of these glasses can miss those of real films by about 2 eV either way. Silica's is 9.9 eV against a measured 8.9 (Afanas'ev and Stesmans, 2000).", "The quick quench leaves defects in some films, such as molecules of water, or silicon with under four anions."], "this_stack": {"electron_barrier_ev": -1.904, "hole_barrier_ev": 4.479, "r2scan_gap_at_one_k_point_ev": 0.129}, "mean_of_all_stacks": {"electron_barrier_ev": -1.092, "hole_barrier_ev": 3.667, "percent_with_a_gap": 81.25}, "partly_crystallised": false, "strongest_bragg_peak_of_the_cations": 0.215, "closest_pair_across_without_hydrogen": {"atoms": "Se–O", "angstrom": 2.96}, "hydrogens_on_no_anion": 0, "quench_ps": 14.7, "structure_from_learned_potential": {"lattice_angstrom": [[11.424, 0.0, 0.0], [-5.712, 9.894, 0.0], [0.0, 0.0, 25.97]], "sites_fractional": [["W", 0.1867, 0.6581, 0.0586], ["Se", 0.8525, 0.3248, 0.9952], ["Se", 0.8538, 0.3257, 0.1232], ["W", 0.3559, 0.9919, 0.0599], ["Se", 0.0193, 0.6582, 0.9948], ["Se", 0.0198, 0.6583, 0.1225], ["W", 0.1868, 0.1593, 0.0591], ["Se", 0.852, 0.8246, 0.9952], ["Se", 0.8529, 0.8253, 0.1235], ["W", 0.3542, 0.492, 0.0582], ["Se", 0.0195, 0.1576, 0.9953], ["Se", 0.0198, 0.1584, 0.123], ["W", 0.5198, 0.8251, 0.0593], ["Se", 0.1865, 0.4915, 0.9945], ["Se", 0.1881, 0.4911, 0.1218], ["W", 0.5199, 0.3252, 0.0595], ["Se", 0.1889, 0.9909, 0.9967], ["Se", 0.1848, 0.99, 0.1219], ["W", 0.6865, 0.6586, 0.0595], ["Se", 0.3536, 0.3244, 0.9947], ["Se", 0.3528, 0.3258, 0.1229], ["W", 0.8525, 0.991, 0.0592], ["Se", 0.5215, 0.6595, 0.9949], ["Se", 0.519, 0.6579, 0.1232], ["W", 0.6862, 0.1587, 0.0595], ["Se", 0.3537, 0.8255, 0.995], ["Se", 0.3525, 0.8235, 0.1234], ["W", 0.8526, 0.4916, 0.0592], ["Se", 0.5199, 0.1584, 0.9956], ["Se", 0.5204, 0.1594, 0.1239], ["W", 0.0173, 0.8233, 0.0588], ["Se", 0.6862, 0.4922, 0.9953], ["Se", 0.6865, 0.4919, 0.1236], ["W", 0.0195, 0.3249, 0.0589], ["Se", 0.6863, 0.9921, 0.9953], ["Se", 0.6866, 0.9919, 0.1234], ["O", 0.6978, 0.3141, 0.4753], ["O", 0.2823, 0.7408, 0.6992], ["Sn", 0.7926, 0.8817, 0.3197], ["O", 0.0197, 0.7123, 0.7222], ["Sn", 0.9922, 0.6704, 0.4579], ["O", 0.0405, 0.7371, 0.8329], ["O", 0.3676, 0.5722, 0.6833], ["O", 0.2859, 0.0703, 0.4809], ["O", 0.6979, 0.469, 0.3462], ["Al", 0.4392, 0.2781, 0.734], ["O", 0.9147, 0.8731, 0.2685], ["O", 0.7525, 0.4544, 0.6832], ["O", 0.3507, 0.8732, 0.6009], ["Al", 0.0428, 0.1885, 0.3855], ["Sn", 0.1879, 0.0386, 0.5504], ["O", 0.1915, 0.1872, 0.4136], ["Al", 0.6782, 0.3798, 0.4093], ["O", 0.5636, 0.5415, 0.6399], ["O", 0.6793, 0.0029, 0.4083], ["Al", 0.3665, 0.2915, 0.3917], ["Al", 0.6614, 0.5405, 0.4984], ["Sn", 0.4914, 0.2025, 0.497], ["O", 0.731, 0.7234, 0.75], ["O", 0.7038, 0.7592, 0.385], ["O", 0.8357, 0.7746, 0.6527], ["O", 0.5823, 0.6274, 0.5244], ["O", 0.5612, 0.3828, 0.5366], ["Sn", 0.8963, 0.6371, 0.6574], ["Sn", 0.8989, 0.5312, 0.3347], ["Sn", 0.4014, 0.8581, 0.4502], ["Al", 0.0446, 0.8969, 0.8509], ["O", 0.8118, 0.2128, 0.6868], ["O", 0.5434, 0.7728, 0.5838], ["O", 0.5419, 0.4523, 0.7404], ["Sn", 0.5998, 0.0467, 0.3427], ["O", 0.187, 0.8784, 0.2804], ["Sn", 0.1763, 0.2287, 0.7808], ["Sn", 0.3978, 0.0795, 0.8216], ["O", 0.2597, 0.2208, 0.7114], ["O", 0.047, 0.0587, 0.5119], ["O", 0.2827, 0.4787, 0.2685], ["O", 0.862, 0.8131, 0.8314], ["O", 0.3332, 0.2521, 0.3239], ["Sn", 0.8803, 0.9212, 0.7664], ["O", 0.9875, 0.9925, 0.6981], ["O", 0.4727, 0.244, 0.6639], ["Sn", 0.4395, 0.0643, 0.6331], ["O", 0.994, 0.7394, 0.3497], ["Al", 0.9223, 0.0967, 0.4943], ["O", 0.2742, 0.9225, 0.7695], ["O", 0.8509, 0.8658, 0.5665], ["O", 0.2502, 0.6054, 0.6002], ["O", 0.6936, 0.2281, 0.3833], ["O", 0.1991, 0.7741, 0.4308], ["O", 0.2426, 0.9743, 0.6711], ["Al", 0.913, 0.8569, 0.5026], ["O", 0.8124, 0.1439, 0.5255], ["O", 0.5271, 0.7768, 0.4587], ["Sn", 0.5487, 0.6183, 0.715], ["O", 0.9963, 0.3525, 0.5989], ["O", 0.8137, 0.0304, 0.6292], ["Al", 0.4256, 0.5606, 0.8311], ["O", 0.6373, 0.5112, 0.4325], ["Al", 0.9759, 0.6016, 0.7843], ["Sn", 0.8155, 0.2047, 0.603], ["O", 0.0216, 0.9665, 0.9083], ["O", 0.0932, 0.4522, 0.6994], ["O", 0.2286, 0.9553, 0.8621], ["O", 0.6779, 0.9601, 0.3002], ["Al", 0.3081, 0.3949, 0.3181], ["O", 0.3986, 0.8829, 0.8431], ["Sn", 0.6819, 0.7014, 0.5955], ["O", 0.483, 0.2596, 0.4215], ["O", 0.526, 0.979, 0.6727], ["O", 0.4941, 0.0919, 0.2955], ["O", 0.883, 0.5066, 0.4131], ["O", 0.4334, 0.4662, 0.3692], ["Al", 0.0978, 0.4969, 0.6338], ["Sn", 0.2595, 0.5774, 0.7456], ["Al", 0.9194, 0.9512, 0.6292], ["O", 0.566, 0.2395, 0.7604], ["Sn", 0.319, 0.083, 0.2957], ["Sn", 0.7022, 0.005, 0.6958], ["O", 0.7944, 0.5442, 0.7944], ["O", 0.4153, 0.8837, 0.3721], ["Al", 0.2015, 0.8331, 0.7133], ["Sn", 0.746, 0.1756, 0.4519], ["O", 0.9123, 0.3763, 0.3073], ["O", 0.098, 0.8419, 0.5516], ["Al", 0.4822, 0.7107, 0.5219], ["O", 0.5262, 0.0468, 0.4783], ["O", 0.773, 0.5677, 0.5903], ["O", 0.8341, 0.6753, 0.4948], ["O", 0.049, 0.593, 0.5123], ["Sn", 0.6158, 0.393, 0.6186], ["O", 0.8894, 0.4169, 0.7624], ["O", 0.1379, 0.3315, 0.3448], ["Al", 0.6235, 0.5757, 0.3674], ["O", 0.3405, 0.74, 0.5134], ["Al", 0.1707, 0.0217, 0.4275], ["O", 0.5409, 0.1792, 0.8728], ["Al", 0.9476, 0.3179, 0.731], ["O", 0.0288, 0.8696, 0.4501], ["Al", 0.7289, 0.6489, 0.8121], ["Al", 0.004, 0.7953, 0.2835], ["O", 0.9471, 0.2022, 0.4398], ["Sn", 0.1823, 0.7211, 0.5618], ["O", 0.5786, 0.5733, 0.8444], ["O", 0.1315, 0.612, 0.3359], ["Al", 0.6872, 0.8606, 0.4301], ["Al", 0.22, 0.8061, 0.8256], ["O", 0.2966, 0.1454, 0.2279], ["O", 0.6018, 0.8001, 0.6784], ["O", 0.3842, 0.1318, 0.5698], ["Sn", 0.107, 0.4568, 0.2913], ["O", 0.1006, 0.0647, 0.6141], ["O", 0.0092, 0.2274, 0.7635], ["O", 0.4535, 0.6704, 0.7763], ["O", 0.6429, 0.2163, 0.5998], ["O", 0.7534, 0.9896, 0.7652], ["O", 0.817, 0.9262, 0.4739], ["O", 0.2439, 0.9999, 0.37], ["O", 0.3488, 0.2202, 0.7985], ["O", 0.0665, 0.0272, 0.7999], ["Sn", 0.4149, 0.7554, 0.6433], ["O", 0.0463, 0.6234, 0.6252], ["O", 0.0782, 0.5319, 0.2241], ["O", 0.9407, 0.0302, 0.3602], ["O", 0.2755, 0.43, 0.7948], ["Al", 0.1604, 0.0716, 0.6781], ["O", 0.1574, 0.6367, 0.7923], ["Sn", 0.207, 0.806, 0.3536], ["O", 0.3487, 0.5942, 0.8824], ["O", 0.9276, 0.6251, 0.2597], ["O", 0.6531, 0.6629, 0.3026], ["Al", 0.7195, 0.3994, 0.7518], ["H", 0.1653, 0.5902, 0.2089], ["H", 0.6694, 0.6257, 0.272], ["H", 0.9827, 0.5935, 0.2403], ["H", 0.2688, 0.0733, 0.2031], ["H", 0.4537, 0.8549, 0.8245], ["H", 0.4091, 0.6717, 0.9024], ["H", 0.588, 0.2722, 0.8617], ["H", 0.1103, 0.0363, 0.9181]]}, "structure_after_r2scan": {"lattice_angstrom": [[11.424, 0.0, 0.0], [-5.712, 9.894, 0.0], [0.0, 0.0, 25.97]], "sites_fractional": [["W", 0.1859, 0.6293, 0.0605], ["Se", 0.8522, 0.2953, 0.9966], ["Se", 0.8525, 0.2969, 0.1257], ["W", 0.355, 0.9628, 0.0616], ["Se", 0.0189, 0.6291, 0.9958], ["Se", 0.0184, 0.6302, 0.124], ["W", 0.1862, 0.1305, 0.0609], ["Se", 0.8513, 0.7959, 0.9958], ["Se", 0.8522, 0.7956, 0.1253], ["W", 0.3535, 0.4629, 0.0599], ["Se", 0.0185, 0.1307, 0.9971], ["Se", 0.0193, 0.1292, 0.1256], ["W", 0.5192, 0.7956, 0.061], ["Se", 0.1849, 0.4618, 0.9962], ["Se", 0.188, 0.4626, 0.1243], ["W", 0.5187, 0.2952, 0.0606], ["Se", 0.1887, 0.9625, 0.9978], ["Se", 0.1846, 0.9611, 0.1242], ["W", 0.6863, 0.6295, 0.0607], ["Se", 0.3526, 0.2954, 0.9957], ["Se", 0.3532, 0.2975, 0.1247], ["W", 0.8528, 0.9622, 0.0609], ["Se", 0.5205, 0.6302, 0.9961], ["Se", 0.5192, 0.6285, 0.125], ["W", 0.6859, 0.1295, 0.0613], ["Se", 0.3531, 0.7965, 0.9965], ["Se", 0.3526, 0.7947, 0.1256], ["W", 0.8523, 0.4623, 0.0606], ["Se", 0.5196, 0.1284, 0.9967], ["Se", 0.5198, 0.1302, 0.1259], ["W", 0.017, 0.7953, 0.06], ["Se", 0.6855, 0.4622, 0.9962], ["Se", 0.6856, 0.4622, 0.125], ["W", 0.0186, 0.2962, 0.0614], ["Se", 0.686, 0.9629, 0.9967], ["Se", 0.686, 0.9622, 0.1254], ["O", 0.6983, 0.3207, 0.4752], ["O", 0.2843, 0.751, 0.6983], ["Sn", 0.7937, 0.8872, 0.3191], ["O", 0.0215, 0.722, 0.721], ["Sn", 0.993, 0.6783, 0.4575], ["O", 0.0418, 0.7465, 0.8314], ["O", 0.3693, 0.5815, 0.6824], ["O", 0.2862, 0.0778, 0.4801], ["O", 0.6994, 0.4761, 0.3465], ["Al", 0.4408, 0.2867, 0.7339], ["O", 0.9172, 0.8788, 0.2693], ["O", 0.7544, 0.4634, 0.6823], ["O", 0.3541, 0.8827, 0.6002], ["Al", 0.0438, 0.1947, 0.3846], ["Sn", 0.1888, 0.047, 0.5495], ["O", 0.1927, 0.1934, 0.4128], ["Al", 0.6782, 0.3874, 0.4094], ["O", 0.564, 0.5505, 0.6389], ["O", 0.6791, 0.011, 0.4079], ["Al", 0.3678, 0.2976, 0.3909], ["Al", 0.6619, 0.5487, 0.4984], ["Sn", 0.4923, 0.2096, 0.4968], ["O", 0.7327, 0.7334, 0.7492], ["O", 0.7043, 0.7659, 0.3848], ["O", 0.8365, 0.7831, 0.652], ["O", 0.5834, 0.6368, 0.5237], ["O", 0.5609, 0.3908, 0.5362], ["Sn", 0.8976, 0.6462, 0.6566], ["Sn", 0.8995, 0.5345, 0.335], ["Sn", 0.4011, 0.8661, 0.4498], ["Al", 0.0454, 0.9048, 0.8512], ["O", 0.814, 0.2216, 0.6861], ["O", 0.5442, 0.782, 0.583], ["O", 0.5431, 0.461, 0.7385], ["Sn", 0.5996, 0.0542, 0.3417], ["O", 0.1872, 0.8792, 0.2803], ["Sn", 0.1787, 0.2379, 0.7808], ["Sn", 0.3986, 0.0887, 0.8224], ["O", 0.2608, 0.2289, 0.7111], ["O", 0.0466, 0.0665, 0.5115], ["O", 0.2878, 0.4908, 0.2694], ["O", 0.8634, 0.8226, 0.8305], ["O", 0.3382, 0.2591, 0.3232], ["Sn", 0.8826, 0.9307, 0.7662], ["O", 0.9886, 0.9998, 0.6974], ["O", 0.4732, 0.2524, 0.6632], ["Sn", 0.4416, 0.0734, 0.6325], ["O", 0.9945, 0.7427, 0.3496], ["Al", 0.9229, 0.1049, 0.4934], ["O", 0.2759, 0.9332, 0.7688], ["O", 0.8519, 0.8736, 0.5658], ["O", 0.2511, 0.6136, 0.6001], ["O", 0.6932, 0.2352, 0.3827], ["O", 0.1993, 0.7818, 0.4303], ["O", 0.2446, 0.9834, 0.6703], ["Al", 0.9122, 0.8648, 0.5018], ["O", 0.8127, 0.1518, 0.5246], ["O", 0.527, 0.785, 0.4576], ["Sn", 0.5499, 0.6277, 0.7147], ["O", 0.9959, 0.3609, 0.5977], ["O", 0.8153, 0.0388, 0.6285], ["Al", 0.4267, 0.5711, 0.8305], ["O", 0.6385, 0.519, 0.4325], ["Al", 0.9778, 0.6115, 0.7834], ["Sn", 0.8158, 0.2123, 0.6022], ["O", 0.0209, 0.9673, 0.9091], ["O", 0.0951, 0.4606, 0.6985], ["O", 0.2292, 0.9638, 0.8613], ["O", 0.6792, 0.9667, 0.3007], ["Al", 0.3111, 0.401, 0.3169], ["O", 0.402, 0.8965, 0.8421], ["Sn", 0.6825, 0.7108, 0.5951], ["O", 0.4842, 0.267, 0.4215], ["O", 0.5282, 0.9891, 0.6728], ["O", 0.4916, 0.0986, 0.2955], ["O", 0.8837, 0.5128, 0.4137], ["O", 0.4346, 0.4721, 0.3691], ["Al", 0.0983, 0.5044, 0.633], ["Sn", 0.2612, 0.5872, 0.7449], ["Al", 0.9209, 0.9594, 0.6285], ["O", 0.5688, 0.2494, 0.7592], ["Sn", 0.3145, 0.0859, 0.2944], ["Sn", 0.7043, 0.0141, 0.6953], ["O", 0.7965, 0.5547, 0.7928], ["O", 0.4164, 0.8911, 0.3718], ["Al", 0.2034, 0.8429, 0.7131], ["Sn", 0.7468, 0.1832, 0.451], ["O", 0.9153, 0.3794, 0.3107], ["O", 0.102, 0.8509, 0.5517], ["Al", 0.484, 0.7203, 0.5211], ["O", 0.5264, 0.0538, 0.4783], ["O", 0.7736, 0.5759, 0.5898], ["O", 0.835, 0.6832, 0.4947], ["O", 0.0503, 0.6022, 0.5121], ["Sn", 0.6159, 0.4023, 0.6185], ["O", 0.892, 0.4264, 0.7615], ["O", 0.1398, 0.3351, 0.3434], ["Al", 0.6241, 0.5826, 0.3672], ["O", 0.3414, 0.7481, 0.5128], ["Al", 0.1713, 0.0279, 0.4265], ["O", 0.5382, 0.1924, 0.8735], ["Al", 0.9497, 0.327, 0.7305], ["O", 0.0291, 0.8774, 0.45], ["Al", 0.7307, 0.6584, 0.8116], ["Al", 0.0042, 0.7975, 0.2828], ["O", 0.9478, 0.2099, 0.4387], ["Sn", 0.1842, 0.7293, 0.5617], ["O", 0.5788, 0.5819, 0.8424], ["O", 0.1345, 0.6164, 0.3368], ["Al", 0.6872, 0.8685, 0.4291], ["Al", 0.222, 0.8162, 0.8253], ["O", 0.2656, 0.1385, 0.2302], ["O", 0.6038, 0.8096, 0.6775], ["O", 0.3849, 0.1388, 0.5689], ["Sn", 0.1092, 0.4622, 0.2914], ["O", 0.1018, 0.0723, 0.6134], ["O", 0.0117, 0.2356, 0.7621], ["O", 0.4549, 0.6801, 0.7751], ["O", 0.6435, 0.2239, 0.5988], ["O", 0.7551, 0.9986, 0.7646], ["O", 0.8162, 0.934, 0.4733], ["O", 0.2421, 0.0041, 0.3689], ["O", 0.3507, 0.2298, 0.7981], ["O", 0.068, 0.0371, 0.7997], ["Sn", 0.4167, 0.7646, 0.6428], ["O", 0.0462, 0.6302, 0.6243], ["O", 0.0706, 0.5251, 0.2247], ["O", 0.9392, 0.0348, 0.3609], ["O", 0.2769, 0.4396, 0.7932], ["Al", 0.1618, 0.0803, 0.6776], ["O", 0.1597, 0.6478, 0.7907], ["Sn", 0.2079, 0.8102, 0.3527], ["O", 0.3452, 0.6036, 0.8796], ["O", 0.9262, 0.6263, 0.2603], ["O", 0.6548, 0.6699, 0.3025], ["Al", 0.7219, 0.4086, 0.7512], ["H", 0.1529, 0.5724, 0.2048], ["H", 0.6652, 0.6328, 0.2706], ["H", 0.9766, 0.5926, 0.239], ["H", 0.225, 0.0641, 0.206], ["H", 0.4601, 0.8689, 0.8255], ["H", 0.3992, 0.6698, 0.9049], ["H", 0.5765, 0.2871, 0.865], ["H", 0.1094, 0.0297, 0.9221]]}, "definitions": "The barrier for holes is the channel's valence edge less the insulator's, and that for electrons is the insulator's conduction edge less the channel's. By our own rule, the glass's valence edge passes over one filled level for every 20 anions, which in oxides usually puts it 0.2 to 0.7 eV under the highest, and with nitrogen can put it further. Its conduction edge passes over up to as many empty levels that are spread over fewer than ten atoms.", "run_times": ["r²SCAN and HSE06 on the channel in our DFT code, 2 runs (3 to 12 atoms): 24 to 45 s each on 16 vCPUs (AMD EPYC, Intel Xeon).", "melt, quench and vibrations of the glass with PET-MAD, 6 runs (121 atoms): 2,527 to 3,013 s each on 4 vCPUs (AMD EPYC).", "r²SCAN relaxation of the glass in our DFT code, 6 runs (121 atoms): 102 to 208 s each on 16 vCPUs (AMD EPYC, Intel Xeon).", "levels of the glass in our DFT code, once with HSE06 and twice with dielectric-dependent PBE0, 6 runs (121 atoms): 276 to 430 s each on 16 vCPUs (AMD EPYC, Intel Xeon).", "melt and quench of the film with PET-MAD, 16 runs (144 atoms): 839 to 2,381 s each on 4 vCPUs (AMD EPYC, Intel Xeon).", "relaxation of the sheet on the film with PET-MAD and D3, 16 runs (180 atoms): 289 to 838 s each on 4 vCPUs (AMD EPYC, Intel Xeon).", "r²SCAN+rVV10 relaxation of the stack in our DFT code, 16 runs (180 atoms): 81 to 252 s each on 16 vCPUs (AMD EPYC, Intel Xeon)."]}